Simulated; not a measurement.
{"material": "amorphous Zr₀.₇Si₀.₃O₁.₇₁N₀.₁₉ on 4H-SiC", "family": "amorphous insulators on GaN and silicon carbide", "design": {"channel": "4H-SiC", "host": "Zr", "guest": "Si", "share": 0.3, "nitrogen": 0.1}, "what": "one periodic stack of amorphous Zr₀.₇Si₀.₃O₁.₇₁N₀.₁₉ and 4H-SiC(0001), with two interfaces", "formula": "Zr24C120H24N8O68Si130", "method": "Quenched from the melt with the learned potential PET-MAD, and partly relaxed in r²SCAN with the channel's inner planes held. The barriers use this stack's line-up, HSE06 edges for the channel, and dielectric-dependent PBE0 edges for the vibrating glass. The channel is two mirrored halves, whose backs are capped with hydrogen and face each other across a gap.", "check_against_measurements": {"summary": "Barriers for holes were compared with 18 photoemission values from three groups, mostly of simple oxides on GaN. A change of insulator within one group's values was 0.63 eV off, against 1.03 eV for predicting no change, but among the metal oxides alone it was hardly better than predicting no change. Barriers for electrons failed the same check (1.6 eV off, no better than no change), and oxynitrides, the interface's own dipole and the other properties are unchecked.", "properties": {"barrier for holes": {"bar": "missed, with an error in a change of 0.63 eV, where 0.5 was allowed and predicting no change gives 1.03", "least_change_taken_as_resolved": "0.65 eV"}}, "failed": {"barrier for electrons": "an error in a change of 1.63 eV, against a bar of 0.50 and 1.60 for predicting no change"}}, "known_limit": "Against 12 measured cases on GaN and SiC, ten of this method's conduction edges were within about 0.8 eV, as often high as low. MgO's was about 3 eV too low, and that of an oxide of Al and Ti 1.5 eV too high. So a change in the barrier for electrons between insulators was no better than predicting none.", "caveats": ["By our own rule, a cell is partly crystallised if its cations' strongest Bragg peak is over half a perfect crystal's. Glassy ones have 0.15 to 0.4 of it, and some lie between.", "The hybrid's gaps of these glasses can miss those of real films by about 2 eV either way. Silica's is 9.9 eV against a measured 8.9 (Afanas'ev and Stesmans, 2000), and MgO's barriers on GaN are 2.3 eV for holes and 0.1 for electrons, against a measured 1.2 and 2.8 (Supardan and colleagues, 2019)."], "quench_ps": 13.8, "partly_crystallised": false, "strongest_bragg_peak_of_the_cations": 0.217, "barriers_ev": {"electrons": 1.009, "holes": 1.537}, "r2scan_gap_at_one_k_point_ev": 2.835, "largest_force_left_ev_angstrom": 0.124, "structure_from_learned_potential": {"lattice_angstrom": [[9.228, 5.328, 0.0], [-9.228, 5.328, 0.0], [0.0, 0.0, 44.728]], "sites_fractional": [["Si", 0.9963, 0.498, 0.6129], ["Si", 0.1634, 0.8283, 0.6138], ["Si", 0.0033, 0.002, 0.6112], ["Si", 0.1689, 0.3341, 0.6119], ["Si", 0.333, 0.6667, 0.6132], ["Si", 0.3365, 0.1681, 0.6142], ["Si", 0.5009, 0.503, 0.6115], ["Si", 0.6651, 0.8322, 0.6108], ["Si", 0.4962, 0.996, 0.6138], ["Si", 0.6646, 0.332, 0.6106], ["Si", 0.8327, 0.6675, 0.6135], ["Si", 0.8296, 0.1658, 0.6167], ["C", 0.1647, 0.6642, 0.5991], ["C", 0.3302, 0.998, 0.6001], ["C", 0.1697, 0.1678, 0.5982], ["C", 0.3327, 0.5007, 0.5984], ["C", 0.4983, 0.8325, 0.5982], ["C", 0.4988, 0.3335, 0.5986], ["C", 0.6682, 0.6668, 0.5979], ["C", 0.8347, 0.0027, 0.5998], ["C", 0.6645, 0.1632, 0.5991], ["C", 0.8317, 0.5006, 0.5981], ["C", 0.0001, 0.8334, 0.5988], ["C", 0.9982, 0.3311, 0.6003], ["Si", 0.1662, 0.6662, 0.5567], ["Si", 0.3325, 0.9995, 0.5571], ["Si", 0.1676, 0.1668, 0.5562], ["Si", 0.3329, 0.5003, 0.5563], ["Si", 0.4993, 0.8334, 0.5564], ["Si", 0.4994, 0.3329, 0.5563], ["Si", 0.6673, 0.6665, 0.5561], ["Si", 0.8337, 0.0015, 0.5568], ["Si", 0.6666, 0.1655, 0.5569], ["Si", 0.8332, 0.5005, 0.5563], ["Si", 0.0002, 0.8332, 0.5565], ["Si", 0.9991, 0.3326, 0.5572], ["C", 0.1667, 0.5, 0.5424], ["C", 0.3333, 0.8333, 0.5424], ["C", 0.1667, 1.0, 0.5424], ["C", 0.3333, 0.3333, 0.5424], ["C", 0.5, 0.6667, 0.5424], ["C", 0.5, 0.1667, 0.5424], ["C", 0.6667, 0.5, 0.5424], ["C", 0.8333, 0.8333, 0.5424], ["C", 0.6667, 1.0, 0.5424], ["C", 0.8333, 0.3333, 0.5424], ["C", 0.0, 0.6667, 0.5424], ["C", 0.0, 0.1667, 0.5424], ["Si", 0.1667, 0.5, 0.5001], ["Si", 0.3333, 0.8333, 0.5001], ["Si", 0.1667, 1.0, 0.5001], ["Si", 0.3333, 0.3333, 0.5001], ["Si", 0.5, 0.6667, 0.5001], ["Si", 0.5, 0.1667, 0.5001], ["Si", 0.6667, 0.5, 0.5001], ["Si", 0.8333, 0.8333, 0.5001], ["Si", 0.6667, 1.0, 0.5001], ["Si", 0.8333, 0.3333, 0.5001], ["Si", 0.0, 0.6667, 0.5001], ["Si", 0.0, 0.1667, 0.5001], ["C", 0.1667, 0.6667, 0.486], ["C", 0.3333, 0.0, 0.486], ["C", 0.1667, 0.1667, 0.486], ["C", 0.3333, 0.5, 0.486], ["C", 0.5, 0.8333, 0.486], ["C", 0.5, 0.3333, 0.486], ["C", 0.6667, 0.6667, 0.486], ["C", 0.8333, 0.0, 0.486], ["C", 0.6667, 0.1667, 0.486], ["C", 0.8333, 0.5, 0.486], ["C", 0.0, 0.8333, 0.486], ["C", 0.0, 0.3333, 0.486], ["Si", 0.1667, 0.6667, 0.4438], ["Si", 0.3333, 0.0, 0.4438], ["Si", 0.1667, 0.1667, 0.4438], ["Si", 0.3333, 0.5, 0.4438], ["Si", 0.5, 0.8333, 0.4438], ["Si", 0.5, 0.3333, 0.4438], ["Si", 0.6667, 0.6667, 0.4438], ["Si", 0.8333, 0.0, 0.4438], ["Si", 0.6667, 0.1667, 0.4438], ["Si", 0.8333, 0.5, 0.4438], ["Si", 0.0, 0.8333, 0.4438], ["Si", 0.0, 0.3333, 0.4438], ["C", 1.0, 0.5, 0.4299], ["C", 0.1667, 0.8333, 0.4299], ["C", 0.0, 0.0, 0.4299], ["C", 0.1667, 0.3333, 0.4299], ["C", 0.3333, 0.6667, 0.4299], ["C", 0.3333, 0.1667, 0.4299], ["C", 0.5, 0.5, 0.4299], ["C", 0.6667, 0.8333, 0.4299], ["C", 0.5, 1.0, 0.4299], ["C", 0.6667, 0.3333, 0.4299], ["C", 0.8333, 0.6667, 0.4299], ["C", 0.8333, 0.1667, 0.4299], ["Si", 1.0, 0.5, 0.3875], ["Si", 0.1667, 0.8333, 0.3875], ["Si", 0.0, 0.0, 0.3875], ["Si", 0.1667, 0.3333, 0.3875], ["Si", 0.3333, 0.6667, 0.3875], ["Si", 0.3333, 0.1667, 0.3875], ["Si", 0.5, 0.5, 0.3875], ["Si", 0.6667, 0.8333, 0.3875], ["Si", 0.5, 1.0, 0.3875], ["Si", 0.6667, 0.3333, 0.3875], ["Si", 0.8333, 0.6667, 0.3875], ["Si", 0.8333, 0.1667, 0.3875], ["C", 0.1667, 0.6667, 0.3734], ["C", 0.3333, 0.0, 0.3734], ["C", 0.1667, 0.1667, 0.3734], ["C", 0.3333, 0.5, 0.3734], ["C", 0.5, 0.8333, 0.3734], ["C", 0.5, 0.3333, 0.3734], ["C", 0.6667, 0.6667, 0.3734], ["C", 0.8333, 0.0, 0.3734], ["C", 0.6667, 0.1667, 0.3734], ["C", 0.8333, 0.5, 0.3734], ["C", 0.0, 0.8333, 0.3734], ["C", 0.0, 0.3333, 0.3734], ["H", 0.1667, 0.6667, 0.3495], ["H", 0.3333, 0.0, 0.3495], ["H", 0.1667, 0.1667, 0.3495], ["H", 0.3333, 0.5, 0.3495], ["H", 0.5, 0.8333, 0.3495], ["H", 0.5, 0.3333, 0.3495], ["H", 0.6667, 0.6667, 0.3495], ["H", 0.8333, 0.0, 0.3495], ["H", 0.6667, 0.1667, 0.3495], ["H", 0.8333, 0.5, 0.3495], ["H", 0.0, 0.8333, 0.3495], ["H", 0.0, 0.3333, 0.3495], ["Si", 0.0045, 0.5056, 0.0011], ["Si", 0.1688, 0.8412, 0.9988], ["Si", 0.9991, 0.0047, 0.0013], ["Si", 0.1679, 0.3399, 0.9988], ["Si", 0.3391, 0.674, 0.0003], ["Si", 0.3388, 0.1721, 0.9985], ["Si", 0.501, 0.5031, 0.9993], ["Si", 0.6714, 0.8396, 0.0019], ["Si", 0.503, 0.0034, 0.9991], ["Si", 0.6708, 0.3426, 0.999], ["Si", 0.8355, 0.674, 0.9999], ["Si", 0.837, 0.1734, 0.0006], ["C", 0.1709, 0.6738, 0.0134], ["C", 0.3366, 0.0043, 0.0133], ["C", 0.1695, 0.1725, 0.0127], ["C", 0.3347, 0.504, 0.0132], ["C", 0.5034, 0.8383, 0.0145], ["C", 0.5033, 0.3383, 0.0138], ["C", 0.6678, 0.6696, 0.0139], ["C", 0.8352, 0.0063, 0.0154], ["C", 0.6685, 0.173, 0.0127], ["C", 0.8372, 0.5068, 0.0136], ["C", 0.0014, 0.8383, 0.014], ["C", 0.0036, 0.339, 0.0146], ["Si", 0.1676, 0.6683, 0.0561], ["Si", 0.334, 0.0008, 0.0558], ["Si", 0.1675, 0.1681, 0.0557], ["Si", 0.3333, 0.5002, 0.056], ["Si", 0.5003, 0.8341, 0.0565], ["Si", 0.5005, 0.3339, 0.0559], ["Si", 0.6667, 0.6666, 0.0563], ["Si", 0.8336, 0.0012, 0.0569], ["Si", 0.6664, 0.1678, 0.0557], ["Si", 0.8336, 0.501, 0.0562], ["Si", 0.0003, 0.834, 0.0563], ["Si", 0.0009, 0.3342, 0.0565], ["C", 0.1667, 0.5, 0.0702], ["C", 0.3333, 0.8333, 0.0702], ["C", 0.1667, 1.0, 0.0702], ["C", 0.3333, 0.3333, 0.0702], ["C", 0.5, 0.6667, 0.0702], ["C", 0.5, 0.1667, 0.0702], ["C", 0.6667, 0.5, 0.0702], ["C", 0.8333, 0.8333, 0.0702], ["C", 0.6667, 1.0, 0.0702], ["C", 0.8333, 0.3333, 0.0702], ["C", 0.0, 0.6667, 0.0702], ["C", 0.0, 0.1667, 0.0702], ["Si", 0.1667, 0.5, 0.1126], ["Si", 0.3333, 0.8333, 0.1126], ["Si", 0.1667, 1.0, 0.1126], ["Si", 0.3333, 0.3333, 0.1126], ["Si", 0.5, 0.6667, 0.1126], ["Si", 0.5, 0.1667, 0.1126], ["Si", 0.6667, 0.5, 0.1126], ["Si", 0.8333, 0.8333, 0.1126], ["Si", 0.6667, 1.0, 0.1126], ["Si", 0.8333, 0.3333, 0.1126], ["Si", 0.0, 0.6667, 0.1126], ["Si", 0.0, 0.1667, 0.1126], ["C", 0.1667, 0.6667, 0.1267], ["C", 0.3333, 0.0, 0.1267], ["C", 0.1667, 0.1667, 0.1267], ["C", 0.3333, 0.5, 0.1267], ["C", 0.5, 0.8333, 0.1267], ["C", 0.5, 0.3333, 0.1267], ["C", 0.6667, 0.6667, 0.1267], ["C", 0.8333, 0.0, 0.1267], ["C", 0.6667, 0.1667, 0.1267], ["C", 0.8333, 0.5, 0.1267], ["C", 0.0, 0.8333, 0.1267], ["C", 0.0, 0.3333, 0.1267], ["Si", 0.1667, 0.6667, 0.1689], ["Si", 0.3333, 0.0, 0.1689], ["Si", 0.1667, 0.1667, 0.1689], ["Si", 0.3333, 0.5, 0.1689], ["Si", 0.5, 0.8333, 0.1689], ["Si", 0.5, 0.3333, 0.1689], ["Si", 0.6667, 0.6667, 0.1689], ["Si", 0.8333, 0.0, 0.1689], ["Si", 0.6667, 0.1667, 0.1689], ["Si", 0.8333, 0.5, 0.1689], ["Si", 0.0, 0.8333, 0.1689], ["Si", 0.0, 0.3333, 0.1689], ["C", 1.0, 0.5, 0.1828], ["C", 0.1667, 0.8333, 0.1828], ["C", 0.0, 0.0, 0.1828], ["C", 0.1667, 0.3333, 0.1828], ["C", 0.3333, 0.6667, 0.1828], ["C", 0.3333, 0.1667, 0.1828], ["C", 0.5, 0.5, 0.1828], ["C", 0.6667, 0.8333, 0.1828], ["C", 0.5, 1.0, 0.1828], ["C", 0.6667, 0.3333, 0.1828], ["C", 0.8333, 0.6667, 0.1828], ["C", 0.8333, 0.1667, 0.1828], ["Si", 1.0, 0.5, 0.2252], ["Si", 0.1667, 0.8333, 0.2252], ["Si", 0.0, 0.0, 0.2252], ["Si", 0.1667, 0.3333, 0.2252], ["Si", 0.3333, 0.6667, 0.2252], ["Si", 0.3333, 0.1667, 0.2252], ["Si", 0.5, 0.5, 0.2252], ["Si", 0.6667, 0.8333, 0.2252], ["Si", 0.5, 1.0, 0.2252], ["Si", 0.6667, 0.3333, 0.2252], ["Si", 0.8333, 0.6667, 0.2252], ["Si", 0.8333, 0.1667, 0.2252], ["C", 0.1667, 0.6667, 0.2393], ["C", 0.3333, 0.0, 0.2393], ["C", 0.1667, 0.1667, 0.2393], ["C", 0.3333, 0.5, 0.2393], ["C", 0.5, 0.8333, 0.2393], ["C", 0.5, 0.3333, 0.2393], ["C", 0.6667, 0.6667, 0.2393], ["C", 0.8333, 0.0, 0.2393], ["C", 0.6667, 0.1667, 0.2393], ["C", 0.8333, 0.5, 0.2393], ["C", 0.0, 0.8333, 0.2393], ["C", 0.0, 0.3333, 0.2393], ["H", 0.1667, 0.6667, 0.2632], ["H", 0.3333, 0.0, 0.2632], ["H", 0.1667, 0.1667, 0.2632], ["H", 0.3333, 0.5, 0.2632], ["H", 0.5, 0.8333, 0.2632], ["H", 0.5, 0.3333, 0.2632], ["H", 0.6667, 0.6667, 0.2632], ["H", 0.8333, 0.0, 0.2632], ["H", 0.6667, 0.1667, 0.2632], ["H", 0.8333, 0.5, 0.2632], ["H", 0.0, 0.8333, 0.2632], ["H", 0.0, 0.3333, 0.2632], ["Zr", 0.1787, 0.5376, 0.9328], ["O", 0.2707, 0.4371, 0.8007], ["O", 0.6674, 0.3269, 0.6476], ["O", 0.7789, 0.3978, 0.8137], ["Zr", 0.8749, 0.5511, 0.9324], ["O", 0.5029, 0.516, 0.6476], ["O", 0.273, 0.1748, 0.793], ["O", 0.9807, 0.0152, 0.8093], ["Zr", 0.2164, 0.0119, 0.9308], ["Zr", 0.4346, 0.818, 0.6831], ["Zr", 0.5908, 0.6513, 0.8745], ["O", 0.8102, 0.8591, 0.8741], ["O", 0.6928, 0.9863, 0.7505], ["Si", 0.3569, 0.8402, 0.8862], ["Zr", 0.4026, 0.4482, 0.6852], ["O", 0.6813, 0.8456, 0.9653], ["N", 0.753, 0.3206, 0.7001], ["O", 0.6229, 0.7235, 0.9167], ["Zr", 0.0061, 0.8763, 0.7792], ["O", 0.7043, 0.0289, 0.8232], ["O", 0.6387, 0.8714, 0.6996], ["O", 0.8544, 0.1823, 0.9645], ["O", 0.3505, 0.7076, 0.9076], ["O", 0.9825, 0.2478, 0.7875], ["Zr", 0.5097, 0.1978, 0.6876], ["O", 0.0519, 0.581, 0.9114], ["O", 0.9594, 0.1597, 0.8569], ["O", 0.0486, 0.0324, 0.9134], ["O", 0.2606, 0.9004, 0.9011], ["O", 0.5084, 0.9865, 0.9625], ["O", 0.0103, 0.51, 0.9641], ["O", 0.2862, 0.7735, 0.7134], ["Zr", 0.1259, 0.6412, 0.8314], ["O", 0.1825, 0.3183, 0.6491], ["O", 0.9169, 0.7341, 0.9072], ["N", 0.9575, 0.225, 0.728], ["O", 0.4796, 0.9838, 0.6501], ["N", 0.2001, 0.6572, 0.7891], ["O", 0.7232, 0.6044, 0.85], ["Zr", 0.7557, 0.1035, 0.705], ["O", 0.1575, 0.4765, 0.7498], ["Si", 0.0339, 0.1229, 0.7212], ["Si", 0.7226, 0.3509, 0.7802], ["N", 0.9692, 0.4955, 0.6516], ["O", 0.1756, 0.2054, 0.6979], ["O", 0.8192, 0.2785, 0.8738], ["Zr", 0.9265, 0.7645, 0.8588], ["N", 0.3507, 0.1774, 0.9605], ["O", 0.0594, 0.0418, 0.7484], ["O", 0.3373, 0.6706, 0.6494], ["Zr", 0.9855, 0.1704, 0.9345], ["O", 0.7834, 0.8248, 0.774], ["O", 0.2964, 0.7859, 0.8532], ["Zr", 0.7933, 0.8164, 0.6775], ["O", 0.5319, 0.9578, 0.8926], ["O", 0.1411, 0.7959, 0.6506], ["O", 0.7855, 0.014, 0.9168], ["Zr", 0.1507, 0.2332, 0.817], ["O", 0.2479, 0.2401, 0.8551], ["Si", 0.9939, 0.337, 0.7567], ["Zr", 0.725, 0.9952, 0.8661], ["O", 0.0658, 0.3411, 0.9042], ["N", 0.8526, 0.6836, 0.6524], ["O", 0.0438, 0.7965, 0.8208], ["O", 0.7007, 0.4383, 0.9062], ["O", 0.9477, 0.5885, 0.8596], ["O", 0.8372, 0.6836, 0.9624], ["Zr", 0.8113, 0.0278, 0.789], ["O", 0.9473, 0.6902, 0.7555], ["N", 0.3316, 0.1763, 0.6536], ["O", 0.5563, 0.7862, 0.8547], ["O", 0.0247, 0.0201, 0.6489], ["O", 0.6666, 0.8291, 0.6469], ["Zr", 0.7377, 0.4057, 0.8572], ["O", 0.9857, 0.6447, 0.7018], ["O", 0.2148, 0.907, 0.7641], ["O", 0.0909, 0.4438, 0.8477], ["Si", 0.2796, 0.5599, 0.7787], ["O", 0.7364, 0.694, 0.7152], ["Zr", 0.5069, 0.3524, 0.9354], ["O", 0.6821, 0.3691, 0.9621], ["Si", 0.9931, 0.6586, 0.6655], ["O", 0.3901, 0.17, 0.724], ["O", 0.8724, 0.3887, 0.7598], ["O", 0.9862, 0.004, 0.9645], ["Si", 0.3917, 0.2885, 0.8737], ["O", 0.5384, 0.0392, 0.704], ["Zr", 0.8382, 0.8464, 0.9292], ["Zr", 0.5403, 0.8577, 0.935], ["O", 0.9071, 0.0054, 0.6993], ["O", 0.6707, 0.4478, 0.7613], ["Si", 0.1716, 0.1651, 0.6621], ["O", 0.1632, 0.8529, 0.9625], ["O", 0.3728, 0.1907, 0.9033], ["O", 0.4973, 0.4952, 0.9626], ["O", 0.5224, 0.2991, 0.8538], ["Si", 0.9872, 0.3131, 0.8698], ["Zr", 0.143, 0.7065, 0.7463], ["Zr", 0.3784, 0.1178, 0.7656], ["O", 0.348, 0.6793, 0.9631], ["Si", 0.8184, 0.3383, 0.6646], ["O", 0.4423, 0.6581, 0.7657], ["Zr", 0.621, 0.7695, 0.7417], ["Zr", 0.7707, 0.5183, 0.7225], ["N", 0.8219, 0.1837, 0.6554], ["O", 0.4398, 0.6206, 0.7048], ["O", 0.5866, 0.187, 0.778], ["O", 0.4439, 0.4439, 0.8916], ["O", 0.1558, 0.3477, 0.9611], ["O", 0.5607, 0.4181, 0.6998]]}, "structure_after_r2scan": {"lattice_angstrom": [[9.228, 5.328, 0.0], [-9.228, 5.328, 0.0], [0.0, 0.0, 44.728]], "sites_fractional": [["Si", 0.9958, 0.4953, 0.6129], ["Si", 0.1622, 0.8257, 0.6138], ["Si", 0.0022, 0.9996, 0.611], ["Si", 0.1685, 0.3319, 0.612], ["Si", 0.3325, 0.6648, 0.613], ["Si", 0.336, 0.166, 0.614], ["Si", 0.5009, 0.5015, 0.6117], ["Si", 0.6648, 0.8306, 0.6107], ["Si", 0.4953, 0.9948, 0.6141], ["Si", 0.6643, 0.3301, 0.6107], ["Si", 0.8321, 0.6652, 0.6131], ["Si", 0.829, 0.1629, 0.6165], ["C", 0.1643, 0.6623, 0.599], ["C", 0.3293, 0.9959, 0.6002], ["C", 0.1689, 0.1661, 0.5982], ["C", 0.3323, 0.4988, 0.5986], ["C", 0.4981, 0.8316, 0.5985], ["C", 0.4989, 0.3322, 0.5987], ["C", 0.6674, 0.6653, 0.5979], ["C", 0.8341, 0.0004, 0.5996], ["C", 0.6638, 0.1616, 0.5991], ["C", 0.8314, 0.4983, 0.598], ["C", 0.9998, 0.8317, 0.5987], ["C", 0.9985, 0.3292, 0.6003], ["Si", 0.1661, 0.6657, 0.5567], ["Si", 0.3322, 0.9991, 0.5571], ["Si", 0.1675, 0.1665, 0.5562], ["Si", 0.3328, 0.4999, 0.5564], ["Si", 0.4994, 0.8333, 0.5565], ["Si", 0.4995, 0.3328, 0.5564], ["Si", 0.6671, 0.6661, 0.5561], ["Si", 0.8335, 0.001, 0.5568], ["Si", 0.6663, 0.1649, 0.5569], ["Si", 0.833, 0.5001, 0.5562], ["Si", 0.0001, 0.8329, 0.5564], ["Si", 0.9993, 0.3323, 0.5571], ["C", 0.1667, 0.5, 0.5424], ["C", 0.3333, 0.8333, 0.5424], ["C", 0.1667, 1.0, 0.5424], ["C", 0.3333, 0.3333, 0.5424], ["C", 0.5, 0.6667, 0.5424], ["C", 0.5, 0.1667, 0.5424], ["C", 0.6667, 0.5, 0.5424], ["C", 0.8333, 0.8333, 0.5424], ["C", 0.6667, 1.0, 0.5424], ["C", 0.8333, 0.3333, 0.5424], ["C", 0.0, 0.6667, 0.5424], ["C", 0.0, 0.1667, 0.5424], ["Si", 0.1667, 0.5, 0.5001], ["Si", 0.3333, 0.8333, 0.5001], ["Si", 0.1667, 1.0, 0.5001], ["Si", 0.3333, 0.3333, 0.5001], ["Si", 0.5, 0.6667, 0.5001], ["Si", 0.5, 0.1667, 0.5001], ["Si", 0.6667, 0.5, 0.5001], ["Si", 0.8333, 0.8333, 0.5001], ["Si", 0.6667, 1.0, 0.5001], ["Si", 0.8333, 0.3333, 0.5001], ["Si", 0.0, 0.6667, 0.5001], ["Si", 0.0, 0.1667, 0.5001], ["C", 0.1667, 0.6667, 0.486], ["C", 0.3333, 0.0, 0.486], ["C", 0.1667, 0.1667, 0.486], ["C", 0.3333, 0.5, 0.486], ["C", 0.5, 0.8333, 0.486], ["C", 0.5, 0.3333, 0.486], ["C", 0.6667, 0.6667, 0.486], ["C", 0.8333, 0.0, 0.486], ["C", 0.6667, 0.1667, 0.486], ["C", 0.8333, 0.5, 0.486], ["C", 0.0, 0.8333, 0.486], ["C", 0.0, 0.3333, 0.486], ["Si", 0.1667, 0.6667, 0.4438], ["Si", 0.3333, 0.0, 0.4438], ["Si", 0.1667, 0.1667, 0.4438], ["Si", 0.3333, 0.5, 0.4438], ["Si", 0.5, 0.8333, 0.4438], ["Si", 0.5, 0.3333, 0.4438], ["Si", 0.6667, 0.6667, 0.4438], ["Si", 0.8333, 0.0, 0.4438], ["Si", 0.6667, 0.1667, 0.4438], ["Si", 0.8333, 0.5, 0.4438], ["Si", 0.0, 0.8333, 0.4438], ["Si", 0.0, 0.3333, 0.4438], ["C", 1.0, 0.5, 0.4299], ["C", 0.1667, 0.8333, 0.4299], ["C", 0.0, 0.0, 0.4299], ["C", 0.1667, 0.3333, 0.4299], ["C", 0.3333, 0.6667, 0.4299], ["C", 0.3333, 0.1667, 0.4299], ["C", 0.5, 0.5, 0.4299], ["C", 0.6667, 0.8333, 0.4299], ["C", 0.5, 1.0, 0.4299], ["C", 0.6667, 0.3333, 0.4299], ["C", 0.8333, 0.6667, 0.4299], ["C", 0.8333, 0.1667, 0.4299], ["Si", 1.0, 0.5, 0.3875], ["Si", 0.1667, 0.8333, 0.3875], ["Si", 0.0, 0.0, 0.3875], ["Si", 0.1667, 0.3333, 0.3875], ["Si", 0.3333, 0.6667, 0.3875], ["Si", 0.3333, 0.1667, 0.3875], ["Si", 0.5, 0.5, 0.3875], ["Si", 0.6667, 0.8333, 0.3875], ["Si", 0.5, 1.0, 0.3875], ["Si", 0.6667, 0.3333, 0.3875], ["Si", 0.8333, 0.6667, 0.3875], ["Si", 0.8333, 0.1667, 0.3875], ["C", 0.1667, 0.6667, 0.3734], ["C", 0.3333, 0.0, 0.3734], ["C", 0.1667, 0.1667, 0.3734], ["C", 0.3333, 0.5, 0.3734], ["C", 0.5, 0.8333, 0.3734], ["C", 0.5, 0.3333, 0.3734], ["C", 0.6667, 0.6667, 0.3734], ["C", 0.8333, 0.0, 0.3734], ["C", 0.6667, 0.1667, 0.3734], ["C", 0.8333, 0.5, 0.3734], ["C", 0.0, 0.8333, 0.3734], ["C", 0.0, 0.3333, 0.3734], ["H", 0.1667, 0.6667, 0.3495], ["H", 0.3333, 0.0, 0.3495], ["H", 0.1667, 0.1667, 0.3495], ["H", 0.3333, 0.5, 0.3495], ["H", 0.5, 0.8333, 0.3495], ["H", 0.5, 0.3333, 0.3495], ["H", 0.6667, 0.6667, 0.3495], ["H", 0.8333, 0.0, 0.3495], ["H", 0.6667, 0.1667, 0.3495], ["H", 0.8333, 0.5, 0.3495], ["H", 0.0, 0.8333, 0.3495], ["H", 0.0, 0.3333, 0.3495], ["Si", 0.0027, 0.5027, 0.0013], ["Si", 0.1672, 0.8381, 0.9991], ["Si", 0.9967, 0.0012, 0.0015], ["Si", 0.1656, 0.3364, 0.9989], ["Si", 0.3366, 0.6703, 0.0002], ["Si", 0.3366, 0.1684, 0.9986], ["Si", 0.4993, 0.4997, 0.9993], ["Si", 0.6695, 0.836, 0.0019], ["Si", 0.5015, 0.9999, 0.999], ["Si", 0.669, 0.339, 0.9993], ["Si", 0.834, 0.6708, 0.0001], ["Si", 0.8353, 0.1702, 0.0006], ["C", 0.1693, 0.6711, 0.0135], ["C", 0.3354, 0.0014, 0.0134], ["C", 0.1676, 0.1695, 0.0127], ["C", 0.3332, 0.5011, 0.0132], ["C", 0.5018, 0.835, 0.0144], ["C", 0.5015, 0.3353, 0.0139], ["C", 0.6663, 0.6667, 0.0139], ["C", 0.8331, 0.0032, 0.0154], ["C", 0.667, 0.1699, 0.0127], ["C", 0.8357, 0.504, 0.0137], ["C", 0.0, 0.8356, 0.0142], ["C", 0.0017, 0.3362, 0.0146], ["Si", 0.1674, 0.6678, 0.056], ["Si", 0.3338, 0.0002, 0.0557], ["Si", 0.1671, 0.1675, 0.0557], ["Si", 0.333, 0.4997, 0.0559], ["Si", 0.5, 0.8335, 0.0564], ["Si", 0.5001, 0.3333, 0.0559], ["Si", 0.6664, 0.666, 0.0562], ["Si", 0.8332, 0.0006, 0.0569], ["Si", 0.6662, 0.1671, 0.0557], ["Si", 0.8334, 0.5006, 0.0562], ["Si", 1.0, 0.8335, 0.0563], ["Si", 0.0006, 0.3336, 0.0565], ["C", 0.1667, 0.5, 0.0702], ["C", 0.3333, 0.8333, 0.0702], ["C", 0.1667, 1.0, 0.0702], ["C", 0.3333, 0.3333, 0.0702], ["C", 0.5, 0.6667, 0.0702], ["C", 0.5, 0.1667, 0.0702], ["C", 0.6667, 0.5, 0.0702], ["C", 0.8333, 0.8333, 0.0702], ["C", 0.6667, 1.0, 0.0702], ["C", 0.8333, 0.3333, 0.0702], ["C", 0.0, 0.6667, 0.0702], ["C", 0.0, 0.1667, 0.0702], ["Si", 0.1667, 0.5, 0.1126], ["Si", 0.3333, 0.8333, 0.1126], ["Si", 0.1667, 1.0, 0.1126], ["Si", 0.3333, 0.3333, 0.1126], ["Si", 0.5, 0.6667, 0.1126], ["Si", 0.5, 0.1667, 0.1126], ["Si", 0.6667, 0.5, 0.1126], ["Si", 0.8333, 0.8333, 0.1126], ["Si", 0.6667, 1.0, 0.1126], ["Si", 0.8333, 0.3333, 0.1126], ["Si", 0.0, 0.6667, 0.1126], ["Si", 0.0, 0.1667, 0.1126], ["C", 0.1667, 0.6667, 0.1267], ["C", 0.3333, 0.0, 0.1267], ["C", 0.1667, 0.1667, 0.1267], ["C", 0.3333, 0.5, 0.1267], ["C", 0.5, 0.8333, 0.1267], ["C", 0.5, 0.3333, 0.1267], ["C", 0.6667, 0.6667, 0.1267], ["C", 0.8333, 0.0, 0.1267], ["C", 0.6667, 0.1667, 0.1267], ["C", 0.8333, 0.5, 0.1267], ["C", 0.0, 0.8333, 0.1267], ["C", 0.0, 0.3333, 0.1267], ["Si", 0.1667, 0.6667, 0.1689], ["Si", 0.3333, 0.0, 0.1689], ["Si", 0.1667, 0.1667, 0.1689], ["Si", 0.3333, 0.5, 0.1689], ["Si", 0.5, 0.8333, 0.1689], ["Si", 0.5, 0.3333, 0.1689], ["Si", 0.6667, 0.6667, 0.1689], ["Si", 0.8333, 0.0, 0.1689], ["Si", 0.6667, 0.1667, 0.1689], ["Si", 0.8333, 0.5, 0.1689], ["Si", 0.0, 0.8333, 0.1689], ["Si", 0.0, 0.3333, 0.1689], ["C", 1.0, 0.5, 0.1828], ["C", 0.1667, 0.8333, 0.1828], ["C", 0.0, 0.0, 0.1828], ["C", 0.1667, 0.3333, 0.1828], ["C", 0.3333, 0.6667, 0.1828], ["C", 0.3333, 0.1667, 0.1828], ["C", 0.5, 0.5, 0.1828], ["C", 0.6667, 0.8333, 0.1828], ["C", 0.5, 1.0, 0.1828], ["C", 0.6667, 0.3333, 0.1828], ["C", 0.8333, 0.6667, 0.1828], ["C", 0.8333, 0.1667, 0.1828], ["Si", 1.0, 0.5, 0.2252], ["Si", 0.1667, 0.8333, 0.2252], ["Si", 0.0, 0.0, 0.2252], ["Si", 0.1667, 0.3333, 0.2252], ["Si", 0.3333, 0.6667, 0.2252], ["Si", 0.3333, 0.1667, 0.2252], ["Si", 0.5, 0.5, 0.2252], ["Si", 0.6667, 0.8333, 0.2252], ["Si", 0.5, 1.0, 0.2252], ["Si", 0.6667, 0.3333, 0.2252], ["Si", 0.8333, 0.6667, 0.2252], ["Si", 0.8333, 0.1667, 0.2252], ["C", 0.1667, 0.6667, 0.2393], ["C", 0.3333, 0.0, 0.2393], ["C", 0.1667, 0.1667, 0.2393], ["C", 0.3333, 0.5, 0.2393], ["C", 0.5, 0.8333, 0.2393], ["C", 0.5, 0.3333, 0.2393], ["C", 0.6667, 0.6667, 0.2393], ["C", 0.8333, 0.0, 0.2393], ["C", 0.6667, 0.1667, 0.2393], ["C", 0.8333, 0.5, 0.2393], ["C", 0.0, 0.8333, 0.2393], ["C", 0.0, 0.3333, 0.2393], ["H", 0.1667, 0.6667, 0.2632], ["H", 0.3333, 0.0, 0.2632], ["H", 0.1667, 0.1667, 0.2632], ["H", 0.3333, 0.5, 0.2632], ["H", 0.5, 0.8333, 0.2632], ["H", 0.5, 0.3333, 0.2632], ["H", 0.6667, 0.6667, 0.2632], ["H", 0.8333, 0.0, 0.2632], ["H", 0.6667, 0.1667, 0.2632], ["H", 0.8333, 0.5, 0.2632], ["H", 0.0, 0.8333, 0.2632], ["H", 0.0, 0.3333, 0.2632], ["Zr", 0.1733, 0.5286, 0.933], ["O", 0.2633, 0.4214, 0.8007], ["O", 0.6677, 0.3234, 0.6477], ["O", 0.768, 0.3822, 0.8137], ["Zr", 0.8688, 0.5402, 0.9328], ["O", 0.5051, 0.5146, 0.6478], ["O", 0.2682, 0.159, 0.7922], ["O", 0.9753, 0.999, 0.8089], ["Zr", 0.2134, 0.0036, 0.9308], ["Zr", 0.4295, 0.8096, 0.6833], ["Zr", 0.5832, 0.642, 0.8746], ["O", 0.8029, 0.8487, 0.8734], ["O", 0.6884, 0.9726, 0.7503], ["Si", 0.3509, 0.8294, 0.886], ["Zr", 0.398, 0.4375, 0.6845], ["O", 0.6773, 0.8387, 0.9653], ["N", 0.7496, 0.3086, 0.7], ["O", 0.6172, 0.7144, 0.9167], ["Zr", 0.9991, 0.8592, 0.7792], ["O", 0.7013, 0.0162, 0.823], ["O", 0.6323, 0.8591, 0.6996], ["O", 0.8512, 0.1762, 0.9645], ["O", 0.3439, 0.6972, 0.9075], ["O", 0.9786, 0.2321, 0.7874], ["Zr", 0.5057, 0.1839, 0.6867], ["O", 0.043, 0.5674, 0.9113], ["O", 0.9569, 0.1495, 0.8564], ["O", 0.0424, 0.0194, 0.9138], ["O", 0.2539, 0.8891, 0.901], ["O", 0.5061, 0.981, 0.9625], ["O", 0.0082, 0.5061, 0.9643], ["O", 0.2809, 0.761, 0.7136], ["Zr", 0.1184, 0.6301, 0.8314], ["O", 0.1825, 0.3145, 0.6495], ["O", 0.9057, 0.7204, 0.9071], ["N", 0.9539, 0.2116, 0.7279], ["O", 0.4779, 0.9844, 0.6506], ["N", 0.1945, 0.6438, 0.7892], ["O", 0.7148, 0.591, 0.8509], ["Zr", 0.7523, 0.0925, 0.7048], ["O", 0.1508, 0.4629, 0.7501], ["Si", 0.0287, 0.1083, 0.721], ["Si", 0.715, 0.3341, 0.78], ["N", 0.9675, 0.4905, 0.6516], ["O", 0.1705, 0.1931, 0.6978], ["O", 0.8122, 0.2624, 0.8734], ["Zr", 0.9175, 0.7518, 0.8592], ["N", 0.3467, 0.171, 0.9604], ["O", 0.0544, 0.027, 0.748], ["O", 0.3359, 0.6674, 0.6493], ["Zr", 0.9801, 0.1603, 0.9348], ["O", 0.7767, 0.8093, 0.7737], ["O", 0.2893, 0.7747, 0.8531], ["Zr", 0.7851, 0.8027, 0.6772], ["O", 0.5255, 0.948, 0.8929], ["O", 0.1381, 0.7912, 0.6507], ["O", 0.7813, 0.0047, 0.917], ["Zr", 0.1457, 0.2158, 0.8165], ["O", 0.244, 0.228, 0.8548], ["Si", 0.9886, 0.3214, 0.7568], ["Zr", 0.7203, 0.9874, 0.8661], ["O", 0.0596, 0.3301, 0.9041], ["N", 0.8497, 0.6778, 0.652], ["O", 0.0336, 0.7798, 0.8205], ["O", 0.6962, 0.4247, 0.9063], ["O", 0.9397, 0.5758, 0.8597], ["O", 0.8355, 0.678, 0.9626], ["Zr", 0.8066, 0.0127, 0.7888], ["O", 0.9398, 0.6717, 0.7558], ["N", 0.3311, 0.1735, 0.6535], ["O", 0.5493, 0.7783, 0.8552], ["O", 0.0235, 0.0163, 0.6487], ["O", 0.6661, 0.8274, 0.6469], ["Zr", 0.7312, 0.3926, 0.8575], ["O", 0.9776, 0.6362, 0.7014], ["O", 0.2061, 0.8896, 0.764], ["O", 0.085, 0.4352, 0.8481], ["Si", 0.2731, 0.5455, 0.779], ["O", 0.7274, 0.6794, 0.715], ["Zr", 0.5028, 0.3443, 0.9356], ["O", 0.6784, 0.3631, 0.9624], ["Si", 0.9896, 0.6528, 0.6652], ["O", 0.3818, 0.1504, 0.7229], ["O", 0.8649, 0.3694, 0.7603], ["O", 0.9807, 0.9977, 0.9647], ["Si", 0.3871, 0.277, 0.8737], ["O", 0.5353, 0.0276, 0.7048], ["Zr", 0.8327, 0.8367, 0.9297], ["Zr", 0.5344, 0.8489, 0.9353], ["O", 0.9007, 0.9907, 0.6994], ["O", 0.664, 0.4307, 0.7608], ["Si", 0.1697, 0.1589, 0.6619], ["O", 0.1609, 0.8481, 0.9628], ["O", 0.368, 0.1808, 0.9036], ["O", 0.4949, 0.4887, 0.9626], ["O", 0.5167, 0.2842, 0.854], ["Si", 0.9825, 0.3016, 0.8697], ["Zr", 0.1356, 0.6894, 0.7461], ["Zr", 0.3715, 0.0999, 0.7646], ["O", 0.3435, 0.6741, 0.963], ["Si", 0.8172, 0.3316, 0.6646], ["O", 0.436, 0.6438, 0.766], ["Zr", 0.613, 0.7553, 0.7416], ["Zr", 0.7629, 0.5049, 0.7221], ["N", 0.8208, 0.1776, 0.6552], ["O", 0.4339, 0.6083, 0.7049], ["O", 0.5794, 0.1697, 0.7774], ["O", 0.4389, 0.4328, 0.8913], ["O", 0.1524, 0.3422, 0.9611], ["O", 0.5526, 0.4019, 0.6997]]}, "definitions": "The barrier for holes is the channel's valence edge less the insulator's, and that for electrons is the insulator's conduction edge less the channel's. By our own rule, the glass's valence edge passes over one filled level for every 20 anions, which in oxides usually puts it 0.2 to 0.7 eV under the highest, and with nitrogen can put it further. Its conduction edge passes over up to as many empty levels that are spread over fewer than ten atoms.", "run_times": ["r²SCAN and HSE06 on the channel's crystal (8 atoms): 8 s on 16 vCPUs (Intel Xeon).", "melt, quench and vibrations of the glass with PET-MAD, 6 runs (105 atoms): 953 to 1,936 s each on 4 vCPUs (AMD EPYC, Intel Xeon).", "r²SCAN relaxation of the glass in the DFT code, 6 runs (105 atoms): 197 to 907 s each on 16 vCPUs (AMD EPYC, Intel Xeon).", "levels of the glass in the DFT code, once with HSE06 and twice with dielectric-dependent PBE0, 6 runs (105 atoms): 199 to 550 s each on 16 vCPUs (AMD EPYC, Intel Xeon).", "melt and quench of the insulator on the channel with PET-MAD, 10 runs (278 atoms): 1,479 to 4,851 s each on 16 vCPUs (AMD EPYC).", "r²SCAN relaxation of the stack in the DFT code, 10 runs (374 atoms): 189 to 527 s each on 16 vCPUs (AMD EPYC, Intel Xeon)."]}